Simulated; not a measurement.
{"formula": "La5Cu2Au3Al15", "space_group": "I4mm", "property": "plasma frequency and Fermi velocity", "method": {"name": "r²SCAN", "program": "The DFT code and BoltzTraP2 26.3.1", "known_error": "In our tests on 28 metals, its plasma frequencies missed the measured ones by 13% in the median and were mostly too high, most of all in the magnets Fe and FeSn, at 1.7 and 2.6 times the measured."}, "notes": ["BoltzTraP2 interpolated the bands from 794 irreducible k-points. The sums over the Fermi surface are at 300 K, without spin–orbit coupling. The plasma frequency is Drude's, unscreened. All electrons are taken to have one mean free path λ, which isn't calculated. Correlations that make electrons heavier are left out."], "values": {"plasma_frequency_eV": 3.92, "rms_fermi_velocity_1e5_m_per_s": 6.96, "resistivity_times_mean_free_path_1e-16_ohm_m2": 23.8, "lowest_plasma_frequency_eV": 3.36, "highest_plasma_frequency_eV": 4.17, "resistivity_times_mean_free_path_along_best_axis_1e-16_ohm_m2": 21.1, "resistivity_times_mean_free_path_along_worst_axis_1e-16_ohm_m2": 32.1}, "structure": {"cell": {"a": 4.345, "c": 53.891}, "sites": [["La", "2a", 0, 0, 0], ["La", "2a", 0, 0, 0.1957], ["La", "2a", 0, 0, 0.3987], ["La", "2a", 0, 0, 0.5976], ["La", "2a", 0, 0, 0.7971], ["Cu", "2a", 0, 0, 0.1248], ["Cu", "2a", 0, 0, 0.5273], ["Au", "2a", 0, 0, 0.3253], ["Au", "2a", 0, 0, 0.7236], ["Au", "2a", 0, 0, 0.9269], ["Al", "2a", 0, 0, 0.0798], ["Al", "2a", 0, 0, 0.2787], ["Al", "2a", 0, 0, 0.4824], ["Al", "2a", 0, 0, 0.6769], ["Al", "2a", 0, 0, 0.8804], ["Al", "4b", 0, 0.5, 0.0491], ["Al", "4b", 0, 0.5, 0.1467], ["Al", "4b", 0, 0.5, 0.2486], ["Al", "4b", 0, 0.5, 0.3503], ["Al", "4b", 0, 0.5, 0.4518]], "relaxed_in": "r²SCAN", "starting_structure": "a calculated one from the Materials Project"}, "ground_state": {"method": "r²SCAN", "program": "dft", "energy_above_hull_meV_per_atom": 1, "magnetic_order": "none"}, "notes_on_the_results": {"notes": ["The plasma frequency is 4.17 eV in the ab plane and 3.36 along c, with a root mean square of 3.92. On their own k-mesh, these sums have 0.25 states per eV and atom at the Fermi level.", "The resistivity times λ is 21.1 × 10⁻¹⁶ Ω m² in the ab plane and 32.1 along c, with a harmonic mean of 23.8."]}, "run_times": {"this_property": ["r²SCAN single point with band energies, 9 runs (25 atoms, 81 k-points): from 21 s (bands at 28 k-points) to 3.5 min (bands at 794 k-points) on 16 vCPUs (AMD EPYC), summing to 17 min.", "BoltzTraP2, band interpolation and Boltzmann transport, 5 runs (25 atoms, 11 bands): from 4 s (28 irreducible k-points) to 9 s (794 irreducible k-points) on 4 vCPUs (AMD EPYC), summing to 27 s.", "Together these used 4.7 vCPU-hours."]}}